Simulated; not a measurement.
{"material": "amorphous SiO₂/largely crystalline HfO₂ with an oxide layer of 75% Dy and 25% Sn", "family": "dipole layers between amorphous silica and largely crystalline hafnia", "design": {"dopant": "Dy", "codopant": "Sn", "share": 25}, "added_cations_1e14_per_cm2": {"Dy": 5.44, "Sn": 1.81}, "method": "Learned potentials made this structure. NEP89 quenched the two films, and PET-MAD relaxed them, and then, with every mass set to 25 u, melted the middle of the stack at 5000 K, held it at 3200 K for 4.5 ps, cooled it to 1400 K in 9 ps and then to 100 K, and relaxed it. r²SCAN in our DFT code at 500 eV (PAW, Γ point, dipole correction) then relaxed it for up to 12 steps, towards 0.12 eV/Å. Atoms tagged 0 stayed where the potentials put them, and those tagged 2 moved as one body. The undoped stacks' and crystalline oxides' values were calculated beforehand in our DFT code, with the same PAW files. A threshold shift is the vacuum step of a blank, which is the same stack with a layer of HfO₂, less this stack's. The learned potential is poor for open 4f shells, so it melted Y in place of Dy, and only the DFT relaxation tells the two apart. There Dy is trivalent, with its 4f electrons held in the core, so their levels are left out of the gap.", "check_against_measurements": "This method missed its check: for six elements, differences between mean shifts were 0.32 V off, where 0.25 was allowed and predicting no change gives 0.44. That supports a large change's direction, and not its size. The other quantities are unchecked. Measured with Dy alone, in other stacks: about −0.25 V from a 1 nm cap, of which an unknown share reached the interface (Van Elshocht et al., Journal of Vacuum Science and Technology B 27, 209, 2009). No measured shift was compared for Sn.", "limits": "There is no silicon channel, gate metal or fixed charge, and the layer was put at the interface by hand. The potentials have no explicit long-range electrostatics. PET-MAD's energies favour large dipoles more than r²SCAN's do, so it probably exaggerates differences between layers. The slab's free faces can set its gap. The melt's height is fixed by an assumed volume for each oxide, which the added thickness mostly repeats.", "note": "This is one small glass. Its step scatters from glass to glass by 0.6 to 1.2 V, depending on the layer, so only the mean of many is a prediction. A state's shares are as our DFT code divides it among the atoms, and another division would give other shares.", "caution": "Some of these results are doubtful; see the notes after them.", "zero_of_the_shifts": "The blank only adds HfO₂ to HfO₂, which should shift nothing, yet its vacuum step lies 0.26 ± 0.05 V from that of the stack with no layer, for an unknown cause. So the zero of these shifts is unsure by about that much, and those from the blank were mostly more negative than the measured ones. This layer's mean shift is negative from the blank and positive from the stack with no layer, so the calculation doesn't show which way it moves a threshold.", "threshold_shift_of_all_cells_V": {"mean": -0.245, "standard_error": 0.073, "cells": 123, "mean_from_the_stack_with_no_layer": 0.01}, "r2SCAN": {"vacuum_step_hafnia_less_silica_eV": -2.338, "slab_gap_eV": 3.087, "highest_filled_state_shares": {"O": 0.94, "Si": 0.02, "Hf": 0.03, "Sn": 0.0, "Dy": 0.01}, "lowest_empty_state_shares": {"O": 0.55, "Si": 0.0, "Hf": 0.16, "Sn": 0.27, "Dy": 0.02}, "threshold_shift_V": 1.043, "largest_force_left_eV_per_angstrom": 0.046, "dopants": {"Dy": {"effective_coordination_number": 5.75, "oxygen_bond_angstrom": 2.292, "share_of_its_oxygens_on_Si": 0.27, "share_of_its_oxygens_on_Hf": 0.62}, "Sn": {"effective_coordination_number": 5.1, "oxygen_bond_angstrom": 2.073, "share_of_its_oxygens_on_Si": 0.0, "share_of_its_oxygens_on_Hf": 0.8}}, "Si_O_Si_bridges": 45, "oxygens_on_one_Si": 6, "O_O_bonds": 0}, "structure_from_the_learned_potentials": {"cell_angstrom": [10.5, 10.5, 29.0], "elements": "O O Si O O O O Si O O O Si O O O Si O Si Si O O O O O O O Si O Si Si O O O Si O O Si O Si O Si O O O O Si O O Si O Si O O O O Si O O Si O O Si Si O O Si Si O Si Si O O O O Hf O O O O O O O O O Hf Hf O Hf Hf O O Hf O Hf O O O Hf O Hf Hf O O O O O O Hf Hf O O O Hf Hf O O Hf O Hf O O Hf O O O Hf O O O O Hf Hf O Hf O O O Hf O O O O Hf Hf Sn O Dy O Dy O O O Dy Dy Dy O O O O O Dy O O O Sn", "tags": "100010011000011001001011001001101010111110011001111100111000010011110011221211122212221211122112112121212221221112121211222212211112221121112121111111111111111111111", "positions_angstrom": [[6.433, 9.09, 9.893], [10.329, 9.98, 5.47], [3.38, 1.358, 6.173], [6.757, 5.049, 8.367], [0.862, 9.297, 9.799], [6.169, 8.656, 5.67], [4.841, 9.188, 7.852], [2.2, 6.434, 12.523], [1.169, 7.128, 17.936], [3.032, 5.545, 5.245], [8.821, 7.913, 5.546], [7.364, 7.682, 6.213], [7.902, 3.769, 6.398], [8.281, 7.556, 10.562], [3.546, 1.617, 10.562], [0.332, 0.782, 6.288], [10.494, 8.426, 7.578], [4.321, 2.01, 9.156], [10.331, 9.633, 8.667], [9.469, 2.91, 8.394], [9.182, 4.432, 10.678], [4.723, 3.605, 8.994], [5.152, 5.874, 10.4], [5.574, 0.95, 9.148], [10.488, 4.592, 6.69], [1.016, 7.548, 5.279], [10.231, 3.63, 9.722], [3.54, 8.05, 5.907], [9.413, 3.357, 6.833], [5.166, 6.273, 11.987], [7.958, 3.669, 12.966], [0.295, 0.471, 7.892], [0.681, 2.828, 10.8], [10.304, 8.426, 5.948], [6.249, 7.478, 12.225], [1.853, 0.997, 5.852], [1.073, 8.985, 11.35], [5.727, 5.046, 12.852], [3.487, 0.156, 11.404], [10.491, 4.101, 12.975], [1.335, 3.508, 12.193], [9.912, 2.078, 5.966], [6.963, 6.157, 5.909], [6.602, 3.739, 10.751], [0.781, 4.725, 9.136], [3.625, 4.202, 6.011], [1.872, 6.428, 7.41], [1.765, 7.515, 11.41], [7.77, 8.467, 9.296], [3.978, 9.602, 10.27], [5.831, 4.594, 9.627], [2.795, 1.607, 15.952], [3.558, 1.579, 7.78], [3.666, 2.724, 5.321], [4.352, 10.495, 12.78], [5.197, 9.864, 9.255], [1.358, 6.64, 13.904], [4.324, 0.111, 5.706], [2.386, 6.914, 5.926], [5.187, 4.408, 6.378], [7.48, 7.823, 7.812], [7.934, 7.509, 12.169], [4.714, 9.126, 6.251], [2.556, 3.998, 7.234], [10.251, 8.946, 12.215], [9.114, 4.592, 12.3], [6.436, 3.658, 12.377], [3.815, 6.778, 12.706], [6.7, 4.818, 6.755], [1.29, 4.928, 7.646], [8.706, 6.146, 12.694], [8.799, 9.701, 9.125], [6.399, 5.728, 23.691], [1.149, 8.482, 21.93], [4.554, 0.674, 19.503], [1.141, 5.754, 21.739], [9.951, 7.006, 19.84], [9.736, 7.253, 16.035], [0.897, 1.913, 17.666], [4.653, 8.484, 21.919], [4.652, 0.508, 21.734], [6.4, 0.478, 23.686], [7.875, 7.164, 18.231], [2.897, 5.729, 23.685], [9.902, 9.602, 22.228], [8.148, 1.765, 23.323], [2.97, 7.12, 19.69], [8.148, 7.014, 23.321], [1.123, 0.673, 19.578], [2.822, 9.924, 20.086], [6.391, 4.772, 20.01], [4.649, 1.766, 23.317], [4.648, 3.232, 21.928], [2.968, 2.931, 17.511], [9.992, 4.521, 19.978], [9.899, 8.166, 23.755], [9.807, 1.895, 19.584], [8.153, 0.763, 19.614], [6.397, 8.169, 23.742], [4.482, 5.71, 19.689], [4.649, 7.018, 23.312], [6.266, 4.369, 16.429], [6.397, 2.919, 23.752], [6.713, 9.172, 16.292], [1.145, 3.229, 21.928], [9.896, 5.724, 23.691], [8.155, 8.478, 21.93], [7.757, 0.45, 16.172], [9.894, 4.348, 22.221], [9.896, 2.917, 23.748], [9.671, 0.091, 15.606], [9.926, 4.41, 16.282], [8.336, 5.8, 19.682], [2.896, 4.35, 22.221], [1.35, 9.832, 17.874], [2.902, 8.168, 23.742], [1.156, 0.422, 16.112], [9.902, 0.476, 23.7], [10.039, 3.435, 18.076], [8.187, 4.466, 18.192], [2.896, 2.918, 23.748], [2.902, 9.601, 22.217], [8.155, 0.503, 21.743], [4.65, 5.754, 21.735], [5.554, 2.497, 12.888], [1.147, 1.765, 23.32], [2.904, 0.477, 23.684], [6.404, 1.842, 19.78], [6.084, 6.834, 15.303], [5.254, 6.94, 18.26], [6.322, 3.31, 18.219], [6.399, 4.35, 22.222], [8.146, 3.225, 21.928], [1.146, 7.016, 23.319], [7.871, 1.975, 17.546], [6.429, 0.611, 14.774], [8.146, 5.753, 21.739], [1.227, 5.875, 19.618], [2.831, 4.645, 20.21], [3.26, 7.15, 16.457], [1.144, 0.507, 21.739], [3.193, 4.418, 15.93], [6.406, 9.601, 22.217], [6.372, 8.638, 18.162], [2.89, 8.336, 18.078], [6.375, 9.719, 19.976], [9.851, 8.386, 18.162], [2.213, 2.524, 13.08], [4.024, 1.771, 14.034], [4.831, 1.913, 17.781], [1.627, 9.436, 15.058], [1.998, 10.228, 11.847], [10.292, 8.529, 14.275], [5.971, 8.981, 14.158], [1.238, 5.825, 16.014], [1.361, 4.439, 18.085], [4.43, 4.365, 18.206], [2.849, 1.862, 19.37], [8.169, 9.942, 18.08], [2.148, 4.92, 11.913], [8.081, 5.739, 16.16], [9.969, 9.874, 20.038], [4.477, 9.608, 18.089], [8.036, 8.561, 13.417], [4.736, 5.74, 16.282]]}, "structure_after_r2SCAN": {"cell_angstrom": [10.5, 10.5, 29.0], "elements": "O O Si O O O O Si O O O Si O O O Si O Si Si O O O O O O O Si O Si Si O O O Si O O Si O Si O Si O O O O Si O O Si O Si O O O O Si O O Si O O Si Si O O Si Si O Si Si O O O O Hf O O O O O O O O O Hf Hf O Hf Hf O O Hf O Hf O O O Hf O Hf Hf O O O O O O Hf Hf O O O Hf Hf O O Hf O Hf O O Hf O O O Hf O O O O Hf Hf O Hf O O O Hf O O O O Hf Hf Sn O Dy O Dy O O O Dy Dy Dy O O O O O Dy O O O Sn", "tags": "100010011000011001001011001001101010111110011001111100111000010011110011221211122212221211122112112121212221221112121211222212211112221121112121111111111111111111111", "positions_angstrom": [[6.446, 9.1, 9.898], [10.329, 9.98, 5.47], [3.38, 1.358, 6.173], [6.757, 5.049, 8.367], [0.986, 9.32, 9.683], [6.169, 8.656, 5.67], [4.841, 9.188, 7.852], [2.186, 6.376, 12.378], [1.023, 7.244, 17.592], [3.032, 5.545, 5.245], [8.821, 7.913, 5.546], [7.364, 7.682, 6.213], [7.902, 3.769, 6.398], [8.208, 7.409, 10.476], [3.472, 1.58, 10.525], [0.332, 0.782, 6.288], [10.494, 8.426, 7.578], [4.303, 2.008, 9.155], [10.331, 9.633, 8.667], [9.469, 2.91, 8.394], [9.24, 4.462, 10.689], [4.723, 3.605, 8.994], [5.061, 5.822, 10.389], [5.561, 0.952, 9.172], [10.488, 4.592, 6.69], [1.016, 7.548, 5.279], [10.239, 3.619, 9.71], [3.54, 8.05, 5.907], [9.413, 3.357, 6.833], [5.119, 6.156, 11.979], [7.954, 3.645, 12.933], [0.295, 0.471, 7.892], [0.652, 2.767, 10.775], [10.304, 8.426, 5.948], [6.224, 7.338, 12.174], [1.853, 0.997, 5.852], [1.127, 8.85, 11.191], [5.644, 4.886, 12.82], [3.416, 0.126, 11.366], [10.508, 4.042, 12.976], [1.333, 3.426, 12.154], [9.912, 2.078, 5.966], [6.963, 6.157, 5.909], [6.723, 3.842, 10.669], [0.799, 4.707, 9.14], [3.625, 4.202, 6.011], [1.872, 6.428, 7.41], [1.89, 7.416, 11.185], [7.764, 8.438, 9.287], [3.98, 9.577, 10.266], [5.819, 4.608, 9.594], [2.729, 1.631, 15.702], [3.558, 1.579, 7.78], [3.666, 2.724, 5.321], [4.292, 10.459, 12.744], [5.198, 9.861, 9.256], [1.249, 6.688, 13.663], [4.324, 0.111, 5.706], [2.386, 6.914, 5.926], [5.187, 4.408, 6.378], [7.48, 7.823, 7.812], [7.898, 7.439, 12.074], [4.714, 9.126, 6.251], [2.556, 3.998, 7.234], [10.238, 8.683, 11.933], [9.138, 4.565, 12.302], [6.471, 3.587, 12.248], [3.785, 6.682, 12.717], [6.7, 4.818, 6.755], [1.29, 4.928, 7.646], [8.669, 6.115, 12.731], [8.831, 9.653, 9.212], [6.241, 5.794, 23.285], [0.991, 8.548, 21.524], [4.42, 0.754, 19.094], [0.982, 5.82, 21.333], [9.796, 7.081, 19.454], [9.606, 7.3, 15.725], [0.715, 2.005, 17.265], [4.494, 8.55, 21.512], [4.493, 0.575, 21.327], [6.241, 0.544, 23.28], [7.746, 7.286, 17.855], [2.738, 5.796, 23.279], [9.743, 9.668, 21.822], [7.989, 1.831, 22.917], [2.812, 7.19, 19.318], [7.99, 7.08, 22.914], [0.952, 0.77, 19.173], [2.682, 9.955, 19.654], [6.235, 4.819, 19.616], [4.491, 1.833, 22.911], [4.489, 3.299, 21.522], [2.793, 3.026, 17.158], [9.804, 4.6, 19.576], [9.74, 8.233, 23.349], [9.679, 1.983, 19.239], [8.023, 0.866, 19.246], [6.238, 8.235, 23.336], [4.326, 5.806, 19.298], [4.49, 7.085, 22.906], [6.104, 4.389, 16.008], [6.238, 2.985, 23.346], [6.727, 9.208, 15.896], [0.986, 3.296, 21.521], [9.738, 5.791, 23.285], [7.996, 8.545, 21.524], [7.677, 0.55, 15.836], [9.736, 4.415, 21.814], [9.737, 2.983, 23.342], [9.55, 0.186, 15.178], [9.752, 4.478, 15.904], [8.173, 5.901, 19.281], [2.737, 4.416, 21.814], [1.174, 9.954, 17.506], [2.744, 8.234, 23.336], [1.043, 0.543, 15.704], [9.744, 0.542, 23.293], [9.833, 3.507, 17.67], [8.008, 4.608, 17.767], [2.738, 2.984, 23.341], [2.744, 9.667, 21.81], [7.996, 0.569, 21.336], [4.492, 5.82, 21.329], [5.616, 2.327, 12.506], [0.989, 1.831, 22.913], [2.745, 0.543, 23.278], [6.27, 1.925, 19.386], [5.91, 6.91, 15.02], [5.171, 7.061, 17.991], [6.184, 3.417, 17.843], [6.24, 4.416, 21.816], [7.987, 3.292, 21.522], [0.987, 7.082, 22.913], [7.821, 2.111, 17.193], [6.169, 0.758, 14.645], [7.988, 5.819, 21.332], [1.068, 5.947, 19.224], [2.678, 4.703, 19.8], [3.131, 7.164, 16.208], [0.986, 0.573, 21.332], [3.015, 4.45, 15.544], [6.247, 9.668, 21.811], [6.241, 8.728, 17.757], [2.725, 8.464, 17.743], [6.224, 9.794, 19.579], [9.7, 8.472, 17.786], [2.207, 2.412, 13.01], [4.184, 1.793, 13.925], [4.687, 2.035, 17.44], [1.507, 9.431, 14.872], [1.963, 10.095, 11.835], [10.186, 8.586, 14.027], [5.842, 8.992, 13.887], [1.064, 5.887, 15.715], [1.182, 4.522, 17.697], [4.285, 4.5, 17.778], [2.688, 1.916, 18.998], [8.027, 10.075, 17.704], [2.147, 4.833, 11.856], [7.923, 5.825, 15.754], [9.804, 9.951, 19.651], [4.346, 9.707, 17.645], [7.963, 8.623, 13.196], [4.554, 5.753, 15.89]]}, "notes_on_the_results": {"known_limit": "Where our DFT code holds a lanthanide's 4f shell in the core, it uses pslibrary's PAW files with an added f projector. That projector was set by agreement with VASP, so a repeat in VASP isn't wholly independent. "}, "run_times": ["melt and quench of 2 cells with the learned potential PET-MAD, 64 runs (165 atoms): 2,145 to 5,283 s each on 4 vCPUs (AMD EPYC, Intel Xeon).", "r²SCAN relaxation in our DFT code, 126 runs (165 atoms): 118 to 1,327 s each on 16 vCPUs (AMD EPYC, Intel Xeon).", "HSE06 single point in our DFT code, 4 runs (165 atoms): 868 to 1,175 s each on 16 vCPUs (AMD EPYC, Intel Xeon)."]}